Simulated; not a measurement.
{"formula": "CdInPuCl6", "space_group": "P-31c", "property": "magnetic ground state among collinear orders", "method": {"name": "r²SCAN+U (U = 1 eV on Pu)", "program": "dft", "known_error": "Our tests don't give its error for the magnetic order of a compound of Np or Pu, and it can choose the wrong order, or give one to a crystal that really has none."}, "notes": ["The moments are spins alone, and a site's is that within a sphere whose radius is about 0.4 of its atom's shortest bond.", "The values with spin–orbit coupling rest on a further run, with no atom moved and the spins started along c. All the others leave it out. A small change in an actinide's spin doesn't show that the coupling matters little.", "The moments on plutonium are the spins alone, without the orbital moment, which opposes the spin and is usually as large or larger. The real moments on plutonium, and their order, may be quite different, or they may vanish. With five 5f electrons plutonium's real moment is about 1 μB at most, and with six it is zero, so a larger spin here doesn't mean a larger real moment.", "With spin–orbit coupling a gap in r²SCAN+U is usually too narrow, so it needn't be nearer the real one than the gap without."], "caution": "Some of these results are doubtful; see the notes after them.", "structure": {"cell": {"a": 7.016, "c": 13.581}, "sites": [["Cd", "2c", "1/3", "2/3", 0.25], ["In", "2b", 0, 0, 0], ["Pu", "2d", "2/3", "1/3", 0.25], ["Cl", "12i", 0.0106, 0.3726, 0.1385]], "relaxed_in": "r²SCAN+U (U = 1 eV on Pu)", "starting_structure": "a calculated one from the Alexandria database"}, "values": {"magnetic_order": "ferromagnetic", "kind_of_order_is_decided_in_this_method": false, "net_moment_μB_per_formula_unit": 5.0, "magnetisation_T": 0.2, "site_moments_μB": {"Pu": 4.73}, "with_spin_orbit": {"sizes_of_spin_moments_μB": {"Pu": 4.57}, "net_spin_moment_μB_per_formula_unit": 4.86}, "without_it_on_the_same_k_points": {"sizes_of_spin_moments_μB": {"Pu": 4.73}, "net_spin_moment_μB_per_formula_unit": 5.0}, "list_of_orders": [{"order": "parallel spins", "energy_meV_per_magnetic_atom": 0}, {"order": "spins opposed in none of the Pu–Pu pairs at 7.02 Å and half at 7.90 Å", "energy_meV_per_magnetic_atom": 0.0}, {"order": "spins opposed in none of the Pu–Pu pairs at 7.02 Å and all at 7.90 Å", "energy_meV_per_magnetic_atom": 0.0}, {"order": "spins opposed in 2/3 of the Pu–Pu pairs at 7.02 Å and none at 7.90 Å", "energy_meV_per_magnetic_atom": 0.1}]}, "ground_state": {"method": "r²SCAN+U", "program": "dft", "energy_above_hull_meV_per_atom": 38}, "notes_on_the_results": {"notes": ["By their coarse meshes of k-points, the list's energies can be several meV off.", "The magnetic order is undecided, since the lowest states are too close to rank with confidence. One of them has opposed spins and no net moment, and the values are for another. The spins lie 7.0 Å or more apart and hardly couple, so they would be paramagnetic at all but the lowest temperatures.", "This is the lowest state found from nine collinear starts. The list's distances and energies, per Pu, are from rougher runs with fewer k-points, on the structure relaxed from parallel spins. The list leaves out further states, from +0.1 up.", "An order of the f orbitals strains the crystal by up to 0.3% and shifts atoms by up to 0.02 Å, which is averaged out in the structure that is given.", "The electrons with a U may settle in several states, and this is the lowest that a search found in this cell. The orbitals with a U have less symmetry than the starting structure, and the atoms were free to follow. A run that starts from free atoms' orbitals, with high parallel spins, ends instead in a metal. That lies 56 meV per atom above the lowest state that a search of the orbitals finds, with both on a starting guess that a learned potential had relaxed and DFT hadn't."]}}